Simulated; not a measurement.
{"formula": "CsTlNiBr6", "space_group": "P312", "property": "Bader charges", "method": {"name": "r²SCAN+U+rVV10 (U = 2.4 eV on Ni), with Bader's analysis of the density", "program": "our DFT code", "known_error": "In our tests on over 100 crystals, our DFT code's and VASP's mean charges of an element differed by 0.01 e in the median, and by about 0.3 e at most, in perchlorates, where our DFT code's match a calculation with all the electrons."}, "notes": ["A Bader charge is not an oxidation state: in a salt it's usually smaller, and in an alloy it also counts how the atoms share the space.", "Our own script averages the atoms' charges, and gives any maximum of the density on a bond between two like atoms of a non-metal or metalloid to those atoms.", "The values leave out spin–orbit coupling.", "The remaining notes are on the crystal's structure and ground state.", "In our tests on five chlorides and bromides, the gap in r²SCAN with a U was up to 1.5 eV too narrow.", "With spin–orbit coupling a gap in r²SCAN+U+rVV10 is usually too narrow, so it needn't be nearer the real one than the gap without.", "r²SCAN+U+rVV10 can choose the wrong magnetic order, or give one to a crystal that really has none."], "caution": "The crystal's structure or ground state is in some doubt; see the notes after the results.", "values": {"mean_charges_e": {"Cs": 0.87, "Tl": 1.17, "Ni": 1.04, "Br": -0.51}, "mean_basin_volumes_Å3": {"Cs": 39.4, "Tl": 19.5, "Ni": 11.2, "Br": 37.1}}, "structure": {"cell": {"a": 6.819, "c": 8.172}, "sites": [["Cs", "1a", 0, 0, 0], ["Tl", "1d", "1/3", "2/3", 0.5], ["Ni", "1f", "2/3", "1/3", 0.5], ["Br", "6l", 0.3727, 0.0218, 0.6861]], "relaxed_in": "r²SCAN+U+rVV10 (U = 2.4 eV on Ni)", "starting_structure": "a calculated one from the Alexandria database"}, "ground_state": {"method": "r²SCAN+U+rVV10", "program": "our DFT code", "energy_above_hull_meV_per_atom": 59, "magnetic_order": "ferromagnetic", "kind_of_order_is_decided_in_this_method": false}, "notes_on_the_results": {"notes": ["The basins leave out 11% of the cell, where the density is under 0.001 electrons per bohr³.", "The remaining notes are on the crystal's structure and ground state.", "The magnetic order is undecided, since the lowest states are too close to rank with confidence.", "The gap depends on the order: in r²SCAN+U+rVV10 and on the same k-points, another state, with opposed spins and no net moment, has a gap that is 0.05 eV wider."]}, "run_times": {"this_property": ["Our DFT code, r²SCAN+U+rVV10 single point with Bader charges (9 atoms, 180 k-points, spin-polarised): 29 s on 16 vCPUs (Intel Xeon)."]}}